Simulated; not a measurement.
{"formula": "NiSn2F6", "space_group": "P-3", "property": "band gap", "method": {"name": "HSE06, without phonons or spin–orbit coupling, but for the values that name the coupling", "program": "dft", "known_error": "In our tests on 44 magnetic insulators of 3d metals, HSE06 missed the measured gap, mostly an edge of absorption, by 0.7 eV on average, and was usually too wide."}, "notes": ["Whether the gap is direct is judged in the zone of the magnetic cell, which is twice as large as the crystal's primitive cell and folds its bands.", "Excitations within a partly filled d shell can absorb light far below this gap.", "That is with the moments along c, and is only an estimate, since a magnet's band edges may be other states in the two methods.", "The remaining notes are on the crystal's structure and ground state.", "r²SCAN+U+rVV10 can choose the wrong magnetic order, or give one to a crystal that really has none."], "caution": "The crystal's structure or ground state is in some doubt; see the notes after the results.", "values": {"band_gap_eV": 4.71, "gap_type": "direct", "least_direct_gap_eV": 4.71, "band_gap_with_spin_orbit_eV": 4.7, "sizes_of_the_largest_moments_within_atomic_spheres_μB": {"Ni": 1.76}}, "structure": {"cell": {"a": 5.816, "c": 4.27}, "sites": [["Ni", "1a", 0, 0, 0], ["Sn", "2d", "1/3", "2/3", 0.1655], ["F", "6g", 0.1157, 0.3534, 0.7892]], "relaxed_in": "r²SCAN+U+rVV10 (U = 2.4 eV on Ni)", "starting_structure": "a calculated one from the Alexandria database"}, "ground_state": {"method": "r²SCAN+U+rVV10", "program": "dft", "energy_above_hull_meV_per_atom": 95, "band_gap_eV": 3.71, "band_gap_with_spin_orbit_eV": 3.7, "magnetic_order": "antiferromagnetic", "kind_of_order_is_decided_in_this_method": false}, "notes_on_the_results": {"notes": ["The gap with spin–orbit coupling is HSE06's, less the 0.01 eV that the coupling takes from the gap in r²SCAN+U+rVV10 on this structure.", "The remaining notes are on the crystal's structure and ground state.", "Another structure of this formula, one from Alexandria in space group C2/c, lies 8 meV per atom below the crystal.", "The magnetic order is undecided, since the lowest states are too close to rank with confidence.", "The gap depends on the order: in r²SCAN+U+rVV10 and on the same k-points, another state, with a net moment of 2.0 μB per formula unit, has a gap that is 0.14 eV narrower."]}, "run_times": {"this_property": ["HSE06 single point with band energies (18 atoms, 36 k-points, bands at 7 k-points, spin-polarised): 62 s on 16 vCPUs (AMD EPYC)."]}}